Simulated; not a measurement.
{"formula": "YCu11Si", "space_group": "C2/m", "property": "optical response and colour of a metal", "method": {"name": "r²SCAN", "program": "dft", "known_error": "In our tests on 21 metals, its reflectance near 633 nm missed the measured one by 4 percentage points in the median, but by 19 to 28 in copper, TiN and AuAl₂, and in an earlier test by 38 in VN."}, "notes": ["The spectrum is that of independent particles, without local fields or spin–orbit coupling. The free electrons' damping isn't calculated, but taken as 0.1 eV. The transitions between bands are smeared by 0.1 eV, and their lifetimes, which would smooth peaks and dips, are left out.", "A reflectance is a flat surface's at normal incidence, and the colour is that of its mirror reflection in daylight. They and ε are means over polarisations. The film is free-standing and has that mean ε, and the sunlight is AM1.5G. The sphere is far smaller than the wavelength, and a value for a range is a mean over photon energy.", "r²SCAN puts the filled d bands of Cu too high, so any transitions from them begin too low, in a true metal by some tenths of an eV.", "The lowest plasmon is taken as the first energy at which ε₁ rises through zero with an ε₂ under 2, or under 5 if that zero is sharp. The strongest peak of energy loss can lie far higher. Over 8 eV ε₁ often grazes zero, so the plasmon can be many eV wide, and another zero could have counted. Its energy hasn't been tested against measurement."], "structure": {"cell": {"a": 4.724, "b": 11.871, "c": 6.387, "beta": 110.74}, "sites": [["Y", "2a", 0, 0, 0], ["Cu", "2c", 0, 0, 0.5], ["Cu", "4e", 0.25, 0.25, 0], ["Cu", "8j", 0.1058, 0.3882, 0.2247], ["Cu", "8j", 0.1729, 0.178, 0.3552], ["Si", "2d", 0, 0.5, 0.5]], "relaxed_in": "r²SCAN", "starting_structure": "a calculated one from the Alexandria database"}, "values": {"unscreened_plasma_energy_of_free_electrons_eV": 4.9, "least_unscreened_plasma_energy_over_polarisations_eV": 4.42, "polarisation_of_plasmon_and_onset": "in the direction in which the crystal conducts best", "lowest_plasmon_eV": 13.13, "interband_onset_eV": null, "reflectance_percent": {"450 nm": 58, "550 nm": 62, "633 nm": 69, "650 nm": 71}, "permittivity_at_633_nm": {"ε1": -11, "ε2": 13}, "interband_ε2": {"0.5 eV": 99, "0.75 eV": 80, "1 eV": 54, "1.25 eV": 34, "1.5 eV": 25, "2 eV": 13, "3 eV": 11, "5 eV": 5.2}, "plasmonic_quality_−ε1/ε2_at_633_nm": 0.85, "colour_CIELAB": {"L*": 83, "a*": 3, "b*": 4, "C*": 5}, "sunlight_absorbed_by_an_opaque_piece_percent": 29, "daylight_through_a_10_nm_film_percent": 29, "width_of_hyperbolic_range_eV": 0.0, "absorption_of_a_small_sphere_in_water_um2_per_um3": {"400 to 700 nm": 19, "700 to 1350 nm": 3.1}, "mean_interband_ε2_from_800_to_2500_nm": 55}, "ground_state": {"method": "r²SCAN", "program": "dft", "energy_above_hull_meV_per_atom": 28, "magnetic_order": "none"}, "notes_on_the_results": {"notes": ["The free electrons' plasma energy is 4.90 eV (5.3 along b, 5.0 along c and 4.4 perpendicular to the bc plane). The plasmon is given for light polarised in the direction in which the crystal conducts best. With the transitions between bands, the lowest plasmon lies at 13.13 eV, where that polarisation's ε₁ rises through zero and ε₂, with the free electrons' part, is 1.4.", "For light polarised in the direction in which the crystal conducts best, the ε₂ of the transitions between bands is already over 1 at 0.3 eV, the lowest energy that is looked at, so no onset is given. A clear window, in which it stays under 1 just above the plasmon, is looked for only where the plasmon lies under 5 eV.", "At 633 nm, by axis, ε is −13 + 11i along b, −12 + 12i at 7° from c and −8.6 + 18i nearly perpendicular to the bc plane. Depending on the polarisation, the reflectance runs from 63 to 74%, a contrast of 11 points.", "The absorption of a small sphere of it in water has no strong, clear peak between 0.5 and 5 eV, but rises to 88 μm² per μm³ by 5 eV. The sphere's plasmon needs ε₁ near −3.5 and a small ε₂."]}, "run_times": {"this_property": ["r²SCAN single point with independent-particle optics (13 atoms, 375 k-points, 173 bands, k·p interpolation between the k-points): 74 s on 16 vCPUs (AMD EPYC)."]}}